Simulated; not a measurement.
{"formula": "VP3O9", "space_group": "Cc", "property": "band gap", "method": {"name": "HSE06, without phonons or spin–orbit coupling", "program": "dft", "known_error": "In our tests on seven magnetic oxides of Ti or V, HSE06's gap was 0.9 to 2.2 eV wider than the measured one."}, "notes": ["The least direct gap is taken within one spin.", "HSE06's band edges were sought on its k-mesh, at points where the ground state's bands lie at or near their edges, and where its own levels pointed to a narrower gap. So a place that symmetry doesn't fix is usually taken from those bands, and is only rough.", "Excitations within a partly filled d shell can absorb light far below this gap.", "Coordinates of k are in the reciprocal axes of the conventional cell.", "The remaining notes are on the crystal's structure and ground state.", "A crystal with this formula and space group has been made, but this one began from another, predicted structure, and needn't have the same arrangement of atoms.", "r²SCAN+U can choose the wrong magnetic order, or give one to a crystal that really has none."], "caution": "The crystal's structure or ground state is in some doubt; see the notes after the results.", "structure": {"cell": {"a": 13.231, "b": 6.462, "c": 9.469, "beta": 126.93}, "sites": [["V", "4a", 0, 0.238, 0], ["P", "4a", 0.1379, 0.102, 0.824], ["P", "4a", 0.2428, 0.4446, 0.7348], ["P", "4a", 0.3607, 0.0849, 0.6757], ["O", "4a", 0.0298, 0.1172, 0.8333], ["O", "4a", 0.1221, 0.0411, 0.1887], ["O", "4a", 0.1528, 0.4101, 0.0911], ["O", "4a", 0.1664, 0.3259, 0.7893], ["O", "4a", 0.2665, 0.0565, 0.0107], ["O", "4a", 0.2736, 0.2766, 0.6431], ["O", "4a", 0.3594, 0.4699, 0.399], ["O", "4a", 0.3957, 0.029, 0.3367], ["O", "4a", 0.4645, 0.1536, 0.6678]], "relaxed_in": "r²SCAN+U (U = 1 eV on V)", "starting_structure": "a calculated one from the Open Quantum Materials Database"}, "values": {"band_gap_eV": 3.41, "gap_type": "indirect, but nearly direct", "valence_top_at": "near k = (0.67, 0, −0.67)", "conduction_bottom_at": "Γ", "least_direct_gap_eV": 3.43, "least_direct_gap_at": "zone-boundary point k = (1, 0, 0)", "sizes_of_the_largest_moments_within_atomic_spheres_μB": {"V": 1.56}}, "ground_state": {"method": "r²SCAN+U", "program": "dft", "energy_above_hull_meV_per_atom": 7, "band_gap_eV": 1.71, "magnetic_order": "ferromagnetic", "kind_of_order_is_decided_in_this_method": false}, "notes_on_the_results": {"notes": ["Both edges belong to the majority spin.", "The remaining notes are on the crystal's structure and ground state.", "The crystal lies 7 meV per atom above another structure of this formula, a measured one (COD 1530419) in space group Cc too but with its atoms arranged differently.", "The magnetic order is undecided, since the lowest states are too close to rank with confidence.", "The gap depends on the order: in r²SCAN+U and on the same k-points, another state, with opposed spins and no net moment, has a gap that is 0.08 eV wider."]}, "run_times": {"this_property": ["HSE06 single point with band energies (26 atoms, 30 k-points, bands at 9 k-points, spin-polarised): 1.7 min on 16 vCPUs (AMD EPYC)."]}}